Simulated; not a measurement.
{"formula": "ZnCrSF5", "space_group": "P1", "property": "spontaneous polarisation and its reversal", "method": {"name": "r²SCAN+U (U = 1 eV on Cr), with a search for a non-polar structure from which the Berry phase could be followed, at 0 K", "program": "The DFT code, with our own scripts for that search", "known_error": "The error of these figures isn't known, since our tests against measurement counted no such run."}, "notes": ["Of six far references that were found, DFT was given only the two that a learned potential, PET-OMat, chose after relaxing each itself. No value here is the potential's.", "References were sought only in the crystal's primitive cell. An antipolar order that needs a larger cell wasn't tried, and could lie far lower, even below the crystal.", "The search can miss a real ferroelectric, as in our tests it did NaNO₂, which reverses by turning its groups.", "The remaining notes are on the crystal's structure and ground state.", "In our tests on five chlorides and bromides, the gap in r²SCAN with a U was up to 1.5 eV too narrow. We have tested no fluoride, whose gap may be several eV too narrow.", "r²SCAN+U can choose the wrong magnetic order, or give one to a crystal that really has none."], "caution": "Some of these results are doubtful; see the notes after them.", "structure": {"cell": {"a": 6.148, "b": 6.894, "c": 7.156, "alpha": 62.41, "beta": 79.26, "gamma": 95.75}, "sites": [["Zn", "1a", 0, 0, 0], ["Zn", "1a", 0.4246, 0.3697, 0.3742], ["Cr", "1a", 0.9195, 0.4895, -0.0137], ["Cr", "1a", 0.9191, 0.4747, 0.4943], ["S", "1a", 0.2342, 0.0715, 0.3584], ["S", "1a", 0.3343, 0.177, 0.0483], ["F", "1a", 0.2426, 0.5816, 0.3863], ["F", "1a", 0.2197, 0.4447, 0.8927], ["F", "1a", 0.6333, 0.5423, 0.0818], ["F", "1a", 0.5989, 0.3447, 0.5787], ["F", "1a", 0.8579, 0.7472, 0.2931], ["F", "1a", 0.8826, 0.5793, 0.7012], ["F", "1a", 0.8085, 0.1845, 0.0739], ["F", "1a", 1.063, 0.7872, -0.1019], ["F", "1a", 0.9484, 0.3821, 0.2781], ["F", "1a", 0.9916, 0.2019, 0.692]], "relaxed_in": "r²SCAN+U (U = 1 eV on Cr)", "starting_structure": "a calculated one from the Alexandria database"}, "values": {"spontaneous_polarisation_μC_per_cm2": null, "switching_barrier_upper_bound_meV_per_atom": null, "polar_well_depth_upper_bound_meV_per_atom": null, "ideal_switching_field_upper_bound_MV_per_cm": null}, "ground_state": {"method": "r²SCAN+U", "program": "dft", "energy_above_hull_meV_per_atom": 175, "magnetic_order": "ferrimagnetic"}, "notes_on_the_results": {"notes": ["This run failed a check, so its figures are only in these notes, as calculated, and aren't given as values. The non-polar structure that was found is so distant that, without a firm path to it, it says little of the polar well.", "No polarisation or barrier is given. The reference is a non-polar structure halfway to the reversed crystal, but its moments aren't the crystal's. Each atom is taken straight to a nearby place of its kind in the reversed copy, so routes on which a group turns far, and most on which layers slide, aren't tried.", "Relaxed with its symmetry held, the reference has space group P-1, and came out 249 meV per atom above the crystal.", "With its own axes and origin, it has a = 6.063 Å, b = 7.006 Å, c = 7.155 Å, alpha = 62.81°, beta = 88.48° and gamma = 66.92°, with Zn at 1a (0, 0, 0), Zn at 1h (0.5, 0.5, 0.5), Cr at 1b (0, 0, 0.5), Cr at 1g (0, 0.5, 0.5), S at 1d (0.5, 0, 0), S at 1e (0.5, 0.5, 0), F at 2i (0.0568, 0.8827, 0.8036), F at 2i (0.1133, 0.2365, 0.4497), F at 2i (0.1482, 0.6574, 0.2754), F at 2i (0.2988, 0.3592, 0.6911) and F at 2i (0.3243, 0.7937, 0.5125).", "The search found only far references, which take a large shear, or a shift of over 1.2 Å for some atom or 0.56 Å as a root mean square. A real crystal may well not switch by so long a route.", "The remaining notes are on the crystal's structure and ground state.", "The crystal's relaxation moved far from the starting structure.", "Its opposed Cr moments are equal, as in an antiferromagnet, and it counts as ferrimagnetic only because no symmetry relates their sites."]}, "run_times": {"this_property": ["The learned potential PET-OMat, screening of polarisation-switching paths (16 atoms, 6 paths): 37 s on 4 vCPUs (Intel Xeon).", "r²SCAN+U relaxation, 4 runs (16 atoms, spin-polarised): from 20 s (80 k-points, 2 steps) to 52 s (48 k-points, 11 steps) on 16 vCPUs (AMD EPYC), summing to 2.1 min.", "r²SCAN+U relaxation, unconverged (16 atoms, 48 k-points, spin-polarised, 30 steps): 2.4 min on 16 vCPUs (AMD EPYC).", "r²SCAN+U single point (16 atoms, 175 k-points, spin-polarised): 52 s on 16 vCPUs (AMD EPYC).", "r²SCAN+U single point with band energies, 3 runs (16 atoms, 150 k-points, spin-polarised): from 23 s (bands at 76 k-points) to 40 s (bands at 304 k-points) on 16 vCPUs (AMD EPYC), summing to 88 s.", "Together these used 1.9 vCPU-hours."]}}